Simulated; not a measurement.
{"formula": "K4La3PuO8", "space_group": "R-3m", "property": "orbital make-up of the electronic states", "method": {"name": "r²SCAN+U (U = 1 eV on Pu), with Löwdin's projections of the states", "program": "dft", "known_error": "We haven't tested it with a U on an f shell, and without a U another choice of orbitals often changes a share by 10 to 60% of itself, and typically moves a centre by 0.1 eV, or by 0.3 for an early metal's d and 0.7 for a metal's p."}, "notes": ["The DFT code projects the states on free atoms' orbitals, made orthogonal by Löwdin's method, and our own script averages over energy, so counts and shares are approximate.", "A shell's centre is the mean energy of the middle 80% of its filled states, over all its element's atoms, and its marks are the means around their 10% and 90% points. Its count includes its share of the bonds, so a formally empty shell has one too.", "What a shell has below the lowest energy that is counted, as in the 2s bands of N, O and F, is left out, so its count can be short.", "Energies are from the valence-band top, and states are counted down to −12 eV, or −17 for K 3p. A shell may have gaps between its marks, so its centre is a mean and needn't be a level. Weight in a distant band can pull a mark far out, and the centre too.", "The U lowers the filled states of the shell that it acts on and raises the empty ones, so these figures depend on its size.", "In reality the 5f states of Pu are much changed by spin–orbit coupling and by correlation, which are left out, so their figures are only a rough guide.", "The shares of the highest filled and the lowest empty state are means over any states that are degenerate with them. Those within 0.3 eV can differ, since a flatter band nearby can outweigh that state.", "The rest of the states lies in shells that aren't named, such as most elements' outer s, or in no orbital, as between the atoms. Most metals' empty p shells aren't projected on, so their neighbours' counts and shares take in part of that weight.", "The d shells of La and Pu are wide enough to take in part of the neighbours' states, so their weight in the filled states can be too high.", "The f shell of La is empty in the free atom, so its count is mixed in from other states, and its weight in the filled states depends much on the projection.", "The remaining notes are on the crystal's structure and ground state.", "With spin–orbit coupling a gap in r²SCAN+U is usually too narrow, so it needn't be nearer the real one than the gap without.", "r²SCAN+U can choose the wrong magnetic order, or give one to a crystal that really has none."], "caution": "The crystal's structure or ground state is in some doubt; see the notes after the results.", "values": {"filled_shells": {"K 3p": {"electrons_per_atom": 5.9, "centre_eV": -14.73, "lower_mark_eV": -15.1, "upper_mark_eV": -14.5}, "La 5d": {"electrons_per_atom": 1.2, "centre_eV": -3.77, "lower_mark_eV": -4.3, "upper_mark_eV": -2.9}, "La 4f": {"electrons_per_atom": 0.2, "centre_eV": -2.95, "lower_mark_eV": -3.8, "upper_mark_eV": -2.4}, "Pu 6d": {"electrons_per_atom": 1.2, "centre_eV": -3.76, "lower_mark_eV": -4.3, "upper_mark_eV": -2.9}, "Pu 5f": {"electrons_per_atom": 5.2, "centre_eV": -0.57, "lower_mark_eV": -2.7, "upper_mark_eV": 0.0}, "O 2p": {"electrons_per_atom": 4.9, "centre_eV": -3.32, "lower_mark_eV": -4.2, "upper_mark_eV": -2.6}}, "shares_within_0.3_eV_of_the_valence_band_top_percent": {"Pu 5f": 91, "O 2p": 6, "La 5d": 1, "the rest": 1}, "shares_within_0.3_eV_of_the_conduction_band_bottom_percent": {"Pu 5f": 55, "La 5d": 22, "O 2p": 4, "Pu 6d": 4, "La 4f": 2, "the rest": 11}, "shares_of_the_highest_filled_state_percent": {"Pu 5f": 92, "O 2p": 6, "La 5d": 1, "the rest": 1}, "shares_of_the_lowest_empty_state_percent": {"La 5d": 50, "Pu 6d": 17, "O 2p": 7, "the rest": 26}}, "structure": {"cell": {"a": 7.379, "c": 18.641}, "sites": [["K", "3a", 0, 0, 0], ["K", "9e", 0.5, 0, 0], ["La", "9d", 0.5, 0, 0.5], ["Pu", "3b", 0, 0, 0.5], ["O", "6c", 0, 0, 0.2311], ["O", "18h", 0.1639, 0.8361, 0.5642]], "relaxed_in": "r²SCAN+U (U = 1 eV on Pu)", "starting_structure": "a calculated one from the Alexandria database"}, "ground_state": {"method": "r²SCAN+U", "program": "dft", "energy_above_hull_meV_per_atom": 2, "magnetic_order": "antiferromagnetic"}, "notes_on_the_results": {"notes": ["The highest energy at which K 3p holds most of the states is −14.50 eV, with no empty range between that and the next filled states.", "The remaining notes are on the crystal's structure and ground state.", "The ground state's moments on plutonium are the spins alone, without the orbital moments that spin–orbit coupling brings. The real moments on plutonium, and their order, may be quite different, or they may vanish.", "The electrons with a U may settle in several states, and this is the lowest that a search found in this cell.", "The ground state's band edges weren't searched for again with spin–orbit coupling, so its gap with that may be too wide."]}, "run_times": {"this_property": ["r²SCAN+U single point with density of states (32 atoms, 48 k-points, 384-point k-mesh for the density of states, spin-polarised): 6.7 min on 16 vCPUs (Intel Xeon)."]}}